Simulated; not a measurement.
{"formula": "LiMnUSe4", "space_group": "Imma", "property": "orbital make-up of the electronic states", "method": {"name": "r²SCAN+rVV10, with Löwdin's projections of the states", "program": "our DFT code", "known_error": "In our tests on 61 crystals, our DFT code and VASP agreed within 0.05 eV on a centre and 1 point on a share nine times in ten, but another choice of orbitals often changes a share by 10 to 60% of itself, and typically moves a centre by 0.1 eV, or by 0.3 for an early metal's d and 0.7 for a metal's p."}, "notes": ["Our DFT code projects the states on free atoms' orbitals, made orthogonal by Löwdin's method, and our own script averages over energy, so counts and shares are approximate.", "A shell's centre is the mean energy of the middle 80% of its filled states, over all its element's atoms, and its marks are the means around their 10% and 90% points. Its count includes its share of the bonds, so a formally empty shell has one too.", "Energies are from the Fermi level, and states are counted down to −12 eV, or −17 for U 6d and Se 4p. A shell may have gaps between its marks, so its centre is a mean and needn't be a level. Weight in a distant band can pull a mark far out, and the centre too.", "In reality the 5f states of U are much changed by spin–orbit coupling and by correlation, which are left out, so their figures are only a rough guide.", "Densities of states are of both spins, and are converged to about 5%, except beside narrow peaks and in dips. Those at the Fermi level are averaged over about 0.1 eV, so beside a steep edge they take in its tail.", "The rest of the states lies in shells that aren't named, such as most elements' outer s, or in no orbital, as between the atoms. Most metals' empty p shells aren't projected on, so their neighbours' counts and shares take in part of that weight.", "The d shell of U is wide enough to take in part of the neighbours' states, so its weight in the filled states and at the Fermi level can be too high.", "These states are calculated without spin–orbit coupling, which would split Se 4p.", "The remaining notes are on the crystal's structure and ground state.", "A partly filled 5f shell has several states in r²SCAN, and a calculation can end in one that is up to 0.1 eV per atom above the lowest, with another gap and another ranking of the magnetic orders.", "The ground state's moments on uranium are the spins alone, without the orbital moments that spin–orbit coupling brings. The real moments on uranium, and their order, may be quite different, or they may vanish.", "r²SCAN puts the filled 5f levels of uranium too high and the empty ones too low, which can close a gap, and then makes its magnetic order unreliable.", "Without a U, r²SCAN+rVV10 can turn an insulating sulfide or selenide with moments into a metal, as r²SCAN did GaV₄S₈ in our tests, though most such metals had no gap in HSE06 either.", "r²SCAN+rVV10 can give a metal moments that are too large, or that the real one lacks, and can choose the wrong order."], "caution": "The crystal's structure or ground state is in some doubt; see the notes after the results.", "structure": {"cell": {"a": 7.865, "b": 8.459, "c": 10.276}, "sites": [["Li", "4e", 0, 0.25, 0.654], ["Mn", "4c", 0.25, 0.25, 0.25], ["U", "4a", 0, 0, 0], ["Se", "8h", 0, 0.037, 0.2637], ["Se", "8i", 0.236, 0.25, 0.9927]], "relaxed_in": "r²SCAN+rVV10", "starting_structure": "a calculated one from the Alexandria database"}, "values": {"filled_shells": {"Mn 3d": {"electrons_per_atom": 5.3, "centre_eV": -3.35, "lower_mark_eV": -4.3, "upper_mark_eV": -1.5}, "U 6d": {"electrons_per_atom": 2.5, "centre_eV": null, "lower_mark_eV": null, "upper_mark_eV": -1.9}, "U 5f": {"electrons_per_atom": 2.9, "centre_eV": -1.01, "lower_mark_eV": -2.4, "upper_mark_eV": -0.2}, "Se 4p": {"electrons_per_atom": 4.6, "centre_eV": -2.72, "lower_mark_eV": -4.3, "upper_mark_eV": -1.2}}, "states_at_the_fermi_level_per_eV_per_atom": 0.29, "mean_states_per_eV_per_atom_in_ranges_from_the_fermi_level": {"−1.5 to 0 eV": 0.51, "−0.3 to 0 eV": 0.42, "0 to 0.3 eV": 0.21, "0 to 1.5 eV": 0.68}, "shares_at_the_fermi_level_percent": {"Se 4p": 41, "U 5f": 40, "Mn 3d": 13, "U 6d": 4, "the rest": 2}, "states_at_the_fermi_level_per_eV_per_atom_of_its_element": {"Mn 3d": 0.27, "U 6d": 0.086, "U 5f": 0.8, "Se 4p": 0.2}}, "ground_state": {"method": "r²SCAN+rVV10", "program": "our DFT code", "energy_above_hull_meV_per_atom": 48, "magnetic_order": "ferromagnetic"}, "notes_on_the_results": {"notes": ["Part of U 6d lies far down, among the s bands, which pull its lower mark down to −12.9 eV, and can pull its centre too, which comes out at −4.64 eV, so neither is given as a value.", "Within 1.5 eV of the Fermi level the density of states, per eV and atom and averaged over about 0.1 eV, is highest (1.84) at +1.35 eV. Within 1.5 eV of the Fermi level it is lowest (0.14) at +0.30 eV.", "The remaining notes are on the crystal's structure and ground state.", "The search of magnetic orders also led to another form, with space group Imma and 24.48 Å³ per atom, which is 4 meV per atom lower.", "Spin–orbit coupling takes the ground state's density of states at the Fermi level from 0.29 to 0.51 per eV per atom. So large a change may come from a sharp peak, and is then unreliable."]}, "run_times": {"this_property": ["Our DFT code, r²SCAN+rVV10 single point with density of states (14 atoms, 6×6×6 k-mesh, 12×12×12 k-mesh for the density of states, spin-polarised): 2.8 min on 16 vCPUs (AMD EPYC)."]}}